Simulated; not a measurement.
{"material": "amorphous Ga₀.₈Hf₀.₂O₁.₆ on monolayer WSe₂", "family": "amorphous insulators on monolayer channels", "design": {"channel": "WSe2", "host": "Ga", "guest": "Hf", "share": 0.2, "nitrogen": 0}, "what": "one periodic stack of amorphous Ga₀.₈Hf₀.₂O₁.₆ and monolayer WSe₂, with two interfaces", "formula": "Ga44Hf11W12H8O92Se24", "method": "A stack is periodic, with one perfect trigonal prismatic sheet of 12 formula units between the two faces of a film of the insulator. The film was melted and quenched alone by the learned potential PET-MAD, with every mass set to 25 u, and four hydrogens on each face, which extra anions balance (two H₂O in an oxide). Restraints kept it within 21 Å, the anions apart, and each hydrogen on an anion near its face. That potential, with D3's dispersion, laid the sheet on the film and set the stack's height. Then r²SCAN+rVV10 relaxed its atoms for up to about eight steps at Γ, and r²SCAN at one other k-point lined up the sheet and the film's middle by the potentials at their atoms. The insulator's edges are medians over 6 cells of the glass alone, which PET-MAD quenched and r²SCAN relaxed. They are from PBE0 with 1/ε∞ of exact exchange, in one snapshot of PET-MAD's zero-point and 300 K vibrations. The sheet is cut from the 2H crystal, as r²SCAN+rVV10 relaxes that. Its edges are the free sheet's in HSE06, each moved as spin–orbit coupling moves r²SCAN's. The code is our DFT code, but for the crystal, the spin–orbit shifts and the glass's ε∞, which are VASP's.", "check_against_measurements": {"summary": "This method failed its check, against 20 barriers for holes by photoemission on MoS₂ and WS₂ of one or more layers. A change of insulator was 1.31 eV off (root mean square), where 0.5 was allowed and predicting no change gives 1.28. The values were 1.0 eV off, and the worst, one each of TiO₂ and ZnO, 2.5 eV. Three changes of channel on silica were 0.95 eV off, against 0.57. Six conduction edges by internal photoemission were from 0.4 eV too low to 1.4 eV too high. These figures are from before hydrogen was tethered to the anions in the melt. The channel's gap, which the barrier for electrons subtracts, is unchecked, as are the density, the permittivity and the bonds.", "properties": {}}, "caveats": ["The barriers rest on the dipoles of the film's faces, which the potential and the assumed amount of hydrogen set, and the standard errors leave that out. The potential feels no long-range field, and nothing keeps a film unpolarised. So a stack's barriers are for the film's middle, between faces whose own can differ by 2 eV. An insulator that is grown on a sheet may meet it quite differently, and its screening of the sheet's gap isn't included.", "A stack has a gap if r²SCAN gives it over 0.3 eV at its one k-point. The others are averaged in, and the mean is unsound if they are the majority.", "By our own rule, a cell is partly crystallised if its cations' strongest Bragg peak is over half a perfect crystal's. Glassy ones have 0.15 to 0.4 of it, and some lie between.", "The hybrid's gaps of these glasses can miss those of real films by about 2 eV either way. Silica's is 9.9 eV against a measured 8.9 (Afanas'ev and Stesmans, 2000).", "The quick quench leaves defects in some films, such as molecules of water, or silicon with under four anions."], "this_stack": {"electron_barrier_ev": -0.431, "hole_barrier_ev": 3.743, "r2scan_gap_at_one_k_point_ev": 1.449}, "mean_of_all_stacks": {"electron_barrier_ev": -0.047, "hole_barrier_ev": 3.36, "percent_with_a_gap": 100.0}, "partly_crystallised": false, "strongest_bragg_peak_of_the_cations": 0.218, "closest_pair_across_without_hydrogen": {"atoms": "Se–O", "angstrom": 2.74}, "hydrogens_on_no_anion": 0, "oxygens_with_two_or_more_hydrogens": 0, "quench_ps": 15.3, "structure_from_learned_potential": {"lattice_angstrom": [[11.424, 0.0, 0.0], [-5.712, 9.894, 0.0], [0.0, 0.0, 26.169]], "sites_fractional": [["W", 0.1664, 0.6827, 0.0692], ["Se", 0.8333, 0.3498, 0.0051], ["Se", 0.8327, 0.352, 0.131], ["W", 0.3332, 0.0161, 0.0694], ["Se", 0.0005, 0.6838, 0.0053], ["Se", 0.9997, 0.6827, 0.1328], ["W", 0.1671, 0.1838, 0.0694], ["Se", 0.833, 0.8489, 0.0058], ["Se", 0.8331, 0.8494, 0.1329], ["W", 0.3327, 0.5159, 0.0695], ["Se", 0.0, 0.1826, 0.0057], ["Se", 0.9999, 0.1833, 0.1322], ["W", 0.4995, 0.8489, 0.0692], ["Se", 0.167, 0.5163, 0.0056], ["Se", 0.1656, 0.5159, 0.1329], ["W", 0.4992, 0.3491, 0.0698], ["Se", 0.1663, 0.0169, 0.0063], ["Se", 0.1664, 0.0163, 0.1329], ["W", 0.6665, 0.6824, 0.0693], ["Se", 0.3336, 0.3499, 0.0059], ["Se", 0.3332, 0.3497, 0.1334], ["W", 0.8335, 0.0159, 0.0693], ["Se", 0.4997, 0.6821, 0.0059], ["Se", 0.5, 0.6828, 0.1329], ["W", 0.6663, 0.183, 0.0689], ["Se", 0.3333, 0.8493, 0.0058], ["Se", 0.3332, 0.8494, 0.1327], ["W", 0.8332, 0.5177, 0.0685], ["Se", 0.4994, 0.183, 0.0057], ["Se", 0.4999, 0.1822, 0.1327], ["W", 0.9996, 0.8492, 0.0693], ["Se", 0.6649, 0.5146, 0.0062], ["Se", 0.6669, 0.5165, 0.1327], ["W", 1.0, 0.3501, 0.0689], ["Se", 0.6667, 0.0155, 0.0057], ["Se", 0.6663, 0.0161, 0.1322], ["O", 0.314, 0.5032, 0.4888], ["Hf", 0.2762, 0.8821, 0.6122], ["O", 0.1858, 0.9517, 0.484], ["Ga", 0.2063, 0.0254, 0.3219], ["O", 0.6123, 0.7108, 0.3387], ["O", 0.9331, 0.6384, 0.4899], ["O", 0.854, 0.0853, 0.6703], ["O", 0.6994, 0.4332, 0.461], ["O", 0.292, 0.4771, 0.3171], ["O", 0.4693, 0.9007, 0.7817], ["Ga", 0.6962, 0.7303, 0.6025], ["Ga", 0.6339, 0.2355, 0.4769], ["O", 0.7156, 0.2483, 0.309], ["Hf", 0.4556, 0.2732, 0.5793], ["Ga", 0.3895, 0.702, 0.6546], ["O", 0.5163, 0.232, 0.6518], ["O", 0.3266, 0.7254, 0.592], ["Hf", 0.8127, 0.5093, 0.631], ["Ga", 0.8734, 0.3043, 0.5593], ["O", 0.2819, 0.763, 0.465], ["O", 0.1337, 0.7787, 0.5592], ["Ga", 0.7331, 0.6993, 0.8439], ["O", 0.0844, 0.3642, 0.7014], ["O", 0.6832, 0.8968, 0.6063], ["Hf", 0.4181, 0.9248, 0.313], ["O", 0.5699, 0.0338, 0.4832], ["Ga", 0.4194, 0.423, 0.4744], ["O", 0.1351, 0.9096, 0.6604], ["Ga", 0.972, 0.1015, 0.3117], ["O", 0.7303, 0.1552, 0.5893], ["Ga", 0.5125, 0.486, 0.7848], ["O", 0.8755, 0.6629, 0.5793], ["O", 0.5939, 0.2145, 0.756], ["Ga", 0.7816, 0.3257, 0.7414], ["O", 0.9489, 0.7675, 0.3158], ["O", 0.662, 0.5629, 0.6332], ["Ga", 0.5172, 0.7633, 0.7692], ["Ga", 0.2174, 0.1995, 0.7765], ["O", 0.9328, 0.9113, 0.4615], ["O", 0.9308, 0.6796, 0.8522], ["Ga", 0.6249, 0.1555, 0.6427], ["O", 0.0831, 0.4969, 0.492], ["Hf", 0.6038, 0.9688, 0.5499], ["O", 0.2902, 0.1583, 0.7186], ["O", 0.7157, 0.9161, 0.7584], ["O", 0.5895, 0.2036, 0.4072], ["O", 0.1729, 0.8762, 0.8991], ["Ga", 0.8847, 0.9504, 0.7788], ["Ga", 0.6959, 0.9192, 0.6813], ["Ga", 0.7091, 0.9023, 0.3531], ["O", 0.2944, 0.3863, 0.7804], ["O", 0.2996, 0.077, 0.5967], ["O", 0.5773, 0.9522, 0.3604], ["Ga", 0.6424, 0.5905, 0.3779], ["Hf", 0.9942, 0.8388, 0.5229], ["O", 0.8176, 0.6757, 0.4013], ["O", 0.5517, 0.6548, 0.8117], ["O", 0.6772, 0.3789, 0.5736], ["O", 0.4033, 0.1479, 0.3249], ["O", 0.8154, 0.2931, 0.494], ["O", 0.9118, 0.6358, 0.6918], ["Ga", 0.235, 0.477, 0.7411], ["O", 0.7366, 0.7282, 0.5298], ["Ga", 0.9481, 0.1981, 0.7217], ["O", 0.996, 0.2465, 0.5714], ["Hf", 0.7196, 0.5334, 0.5242], ["Ga", 0.2375, 0.586, 0.4437], ["O", 0.5624, 0.349, 0.2355], ["O", 0.5384, 0.0574, 0.257], ["O", 0.2725, 0.2532, 0.5235], ["O", 0.9083, 0.4665, 0.7756], ["Ga", 0.7301, 0.1209, 0.2665], ["O", 0.9494, 0.4775, 0.5863], ["O", 0.2238, 0.45, 0.578], ["O", 0.1294, 0.4449, 0.4005], ["O", 0.4025, 0.7598, 0.2899], ["O", 0.8397, 0.2137, 0.2144], ["O", 0.6738, 0.6412, 0.907], ["O", 0.9516, 0.8433, 0.7517], ["Ga", 0.7514, 0.2411, 0.3763], ["O", 0.2991, 0.7954, 0.682], ["Ga", 0.8826, 0.561, 0.4237], ["O", 0.0237, 0.1245, 0.7639], ["O", 0.5176, 0.4533, 0.5345], ["Hf", 0.9021, 0.0545, 0.5969], ["Ga", 0.9527, 0.8598, 0.3913], ["O", 0.7207, 0.5791, 0.7918], ["Ga", 0.5539, 0.2246, 0.2784], ["O", 0.7764, 0.3367, 0.6718], ["Hf", 0.911, 0.6345, 0.7707], ["O", 0.8845, 0.8763, 0.8419], ["Ga", 0.9682, 0.3382, 0.4428], ["Ga", 0.2023, 0.8533, 0.4271], ["Ga", 0.6389, 0.7461, 0.477], ["O", 0.9937, 0.2689, 0.308], ["O", 0.4571, 0.3106, 0.8052], ["O", 0.8377, 0.1634, 0.4098], ["O", 0.895, 0.9747, 0.3671], ["O", 0.5989, 0.0197, 0.6875], ["Ga", 0.0758, 0.7081, 0.3229], ["O", 0.8839, 0.4138, 0.3969], ["Ga", 0.4783, 0.2607, 0.7196], ["O", 0.3243, 0.5187, 0.6769], ["O", 0.1062, 0.0773, 0.2866], ["Ga", 0.1917, 0.3542, 0.6379], ["O", 0.0632, 0.697, 0.3955], ["O", 0.3682, 0.2711, 0.4303], ["Ga", 0.8722, 0.0477, 0.4572], ["O", 0.0001, 0.9663, 0.5712], ["O", 0.8058, 0.1848, 0.7629], ["Ga", 0.2111, 0.0991, 0.6525], ["O", 0.5091, 0.774, 0.5113], ["O", 0.3583, 0.3366, 0.6285], ["O", 0.1366, 0.7832, 0.7838], ["Ga", 0.2862, 0.7938, 0.7527], ["O", 0.5378, 0.7519, 0.6977], ["O", 0.6831, 0.8826, 0.4311], ["O", 0.0974, 0.165, 0.6422], ["O", 0.0798, 0.5656, 0.2982], ["O", 0.5769, 0.4296, 0.347], ["Ga", 0.6169, 0.0569, 0.7558], ["Ga", 0.4847, 0.2718, 0.3809], ["Ga", 0.2959, 0.134, 0.4827], ["Ga", 0.96, 0.8184, 0.6805], ["O", 0.4697, 0.1904, 0.5106], ["Ga", 0.1016, 0.4391, 0.3311], ["O", 0.2221, 0.877, 0.2983], ["Ga", 0.426, 0.653, 0.3344], ["Ga", 0.4849, 0.5034, 0.6558], ["O", 0.3964, 0.6821, 0.4009], ["O", 0.3109, 0.6472, 0.7679], ["O", 0.4989, 0.6374, 0.6053], ["O", 0.5644, 0.5802, 0.4428], ["Hf", 0.0871, 0.8881, 0.8368], ["O", 0.1412, 0.9642, 0.387], ["Ga", 0.1497, 0.322, 0.524], ["O", 0.4771, 0.9957, 0.5964], ["O", 0.7817, 0.0036, 0.2905], ["O", 0.3626, 0.9287, 0.3896], ["O", 0.827, 0.8429, 0.6536], ["O", 0.5212, 0.4427, 0.7173], ["Hf", 0.4816, 0.8789, 0.4322], ["O", 0.7969, 0.016, 0.524], ["Ga", 0.0491, 0.6029, 0.535], ["Ga", 0.3727, 0.6141, 0.5523], ["O", 0.1895, 0.0772, 0.8249], ["O", 0.0345, 0.2264, 0.4702], ["H", 0.5829, 0.4261, 0.2567], ["H", 0.3002, 0.4514, 0.2828], ["H", 0.968, 0.8262, 0.2866], ["H", 0.9213, 0.2796, 0.2317], ["H", 0.946, 0.6221, 0.8749], ["H", 0.5812, 0.6195, 0.9102], ["H", 0.5216, 0.289, 0.8195], ["H", 0.2507, 0.9511, 0.9144]]}, "structure_after_r2scan": {"lattice_angstrom": [[11.424, 0.0, 0.0], [-5.712, 9.894, 0.0], [0.0, 0.0, 26.169]], "sites_fractional": [["W", 0.1929, 0.711, 0.0735], ["Se", 0.86, 0.3788, 0.0094], ["Se", 0.8597, 0.3804, 0.1363], ["W", 0.3599, 0.0439, 0.0735], ["Se", 0.0262, 0.7113, 0.0096], ["Se", 0.0266, 0.7115, 0.1375], ["W", 0.1938, 0.212, 0.0736], ["Se", 0.8599, 0.8773, 0.0095], ["Se", 0.86, 0.878, 0.1375], ["W", 0.3596, 0.5441, 0.0736], ["Se", 0.0269, 0.2114, 0.0096], ["Se", 0.0271, 0.2113, 0.1371], ["W", 0.5255, 0.8767, 0.0728], ["Se", 0.1932, 0.5444, 0.0097], ["Se", 0.1927, 0.5442, 0.1375], ["W", 0.5266, 0.3777, 0.0742], ["Se", 0.1932, 0.0452, 0.01], ["Se", 0.1936, 0.0448, 0.1374], ["W", 0.6934, 0.7109, 0.0736], ["Se", 0.3608, 0.3781, 0.0098], ["Se", 0.3598, 0.378, 0.1378], ["W", 0.8604, 0.0444, 0.0734], ["Se", 0.5265, 0.7099, 0.0095], ["Se", 0.5264, 0.7113, 0.1372], ["W", 0.6936, 0.2114, 0.0732], ["Se", 0.3589, 0.8772, 0.0094], ["Se", 0.3598, 0.8772, 0.1373], ["W", 0.8599, 0.5458, 0.0733], ["Se", 0.5264, 0.2115, 0.0098], ["Se", 0.5267, 0.2099, 0.1371], ["W", 0.0265, 0.8779, 0.0736], ["Se", 0.6925, 0.5434, 0.0103], ["Se", 0.6935, 0.545, 0.1378], ["W", 0.0262, 0.3778, 0.0734], ["Se", 0.6936, 0.0444, 0.0094], ["Se", 0.6913, 0.0423, 0.1361], ["O", 0.3073, 0.4967, 0.4877], ["Hf", 0.2694, 0.8755, 0.6113], ["O", 0.1792, 0.9449, 0.4831], ["Ga", 0.2008, 0.0203, 0.3205], ["O", 0.6061, 0.7055, 0.338], ["O", 0.926, 0.6327, 0.4885], ["O", 0.8473, 0.0779, 0.6684], ["O", 0.6927, 0.4264, 0.4597], ["O", 0.287, 0.4708, 0.3166], ["O", 0.4647, 0.8935, 0.7801], ["Ga", 0.6894, 0.723, 0.6012], ["Ga", 0.6267, 0.2286, 0.4752], ["O", 0.7077, 0.2426, 0.3077], ["Hf", 0.4494, 0.2663, 0.5784], ["Ga", 0.3826, 0.6959, 0.6539], ["O", 0.5104, 0.2254, 0.6509], ["O", 0.3213, 0.7201, 0.591], ["Hf", 0.8061, 0.5012, 0.6299], ["Ga", 0.8661, 0.2972, 0.5582], ["O", 0.2758, 0.7575, 0.4636], ["O", 0.1275, 0.7722, 0.5584], ["Ga", 0.7348, 0.6882, 0.8435], ["O", 0.0776, 0.3561, 0.6994], ["O", 0.6768, 0.8899, 0.6047], ["Hf", 0.413, 0.9217, 0.3113], ["O", 0.5624, 0.0268, 0.482], ["Ga", 0.413, 0.4166, 0.4732], ["O", 0.1275, 0.902, 0.6589], ["Ga", 0.9644, 0.0955, 0.3102], ["O", 0.7236, 0.1475, 0.588], ["Ga", 0.5164, 0.483, 0.7833], ["O", 0.869, 0.6544, 0.5781], ["O", 0.5892, 0.2063, 0.7536], ["Ga", 0.7764, 0.3191, 0.7399], ["O", 0.9428, 0.7601, 0.3149], ["O", 0.6548, 0.555, 0.6313], ["Ga", 0.5125, 0.7556, 0.768], ["Ga", 0.2084, 0.1916, 0.7746], ["O", 0.9263, 0.9059, 0.4602], ["O", 0.9222, 0.6718, 0.8508], ["Ga", 0.6183, 0.1478, 0.6418], ["O", 0.0759, 0.4914, 0.4909], ["Hf", 0.5961, 0.9618, 0.5485], ["O", 0.2839, 0.1509, 0.7171], ["O", 0.7101, 0.9099, 0.7569], ["O", 0.5839, 0.1975, 0.4056], ["O", 0.1659, 0.8722, 0.8999], ["Ga", 0.8783, 0.9412, 0.778], ["Ga", 0.6904, 0.911, 0.6799], ["Ga", 0.7026, 0.8968, 0.351], ["O", 0.2847, 0.3768, 0.7785], ["O", 0.2923, 0.07, 0.5954], ["O", 0.572, 0.9482, 0.3592], ["Ga", 0.6359, 0.5862, 0.3776], ["Hf", 0.9876, 0.8328, 0.5214], ["O", 0.8112, 0.6708, 0.4007], ["O", 0.5511, 0.6492, 0.809], ["O", 0.6704, 0.3721, 0.5723], ["O", 0.3974, 0.1405, 0.3236], ["O", 0.808, 0.2863, 0.493], ["O", 0.9065, 0.6289, 0.69], ["Ga", 0.2277, 0.469, 0.7397], ["O", 0.7314, 0.7223, 0.5288], ["Ga", 0.942, 0.1901, 0.72], ["O", 0.99, 0.2409, 0.5705], ["Hf", 0.7119, 0.5259, 0.5228], ["Ga", 0.2312, 0.5805, 0.4428], ["O", 0.555, 0.3527, 0.2388], ["O", 0.5332, 0.053, 0.2549], ["O", 0.2654, 0.2467, 0.5222], ["O", 0.9093, 0.4621, 0.7711], ["Ga", 0.7251, 0.1175, 0.2639], ["O", 0.9422, 0.4703, 0.5851], ["O", 0.2177, 0.444, 0.5769], ["O", 0.1232, 0.4387, 0.4001], ["O", 0.3967, 0.7559, 0.2895], ["O", 0.8454, 0.2192, 0.2163], ["O", 0.6584, 0.6038, 0.9015], ["O", 0.9444, 0.8346, 0.7501], ["Ga", 0.7462, 0.2349, 0.3742], ["O", 0.2922, 0.7895, 0.6814], ["Ga", 0.8764, 0.5555, 0.4221], ["O", 0.0158, 0.1148, 0.762], ["O", 0.5103, 0.4463, 0.5334], ["Hf", 0.8954, 0.0483, 0.5952], ["Ga", 0.9469, 0.8544, 0.3897], ["O", 0.7198, 0.5709, 0.7891], ["Ga", 0.5478, 0.2192, 0.2755], ["O", 0.7709, 0.3288, 0.6701], ["Hf", 0.9126, 0.6301, 0.7691], ["O", 0.8789, 0.8689, 0.8412], ["Ga", 0.9614, 0.3325, 0.4417], ["Ga", 0.1965, 0.8481, 0.4256], ["Ga", 0.634, 0.7417, 0.4762], ["O", 0.9845, 0.2621, 0.3105], ["O", 0.4536, 0.3043, 0.8014], ["O", 0.8308, 0.1575, 0.4093], ["O", 0.8878, 0.9677, 0.3656], ["O", 0.5932, 0.0118, 0.6862], ["Ga", 0.0708, 0.7028, 0.3214], ["O", 0.877, 0.4077, 0.3959], ["Ga", 0.4722, 0.2535, 0.7193], ["O", 0.3179, 0.5126, 0.6756], ["O", 0.1021, 0.0757, 0.2866], ["Ga", 0.185, 0.3473, 0.6365], ["O", 0.0563, 0.6923, 0.3944], ["O", 0.3634, 0.2651, 0.4293], ["Ga", 0.8655, 0.0424, 0.4558], ["O", 0.9917, 0.9579, 0.5702], ["O", 0.8009, 0.1787, 0.7612], ["Ga", 0.2044, 0.0919, 0.6513], ["O", 0.5028, 0.7674, 0.5103], ["O", 0.3514, 0.3302, 0.627], ["O", 0.132, 0.7765, 0.7842], ["Ga", 0.2814, 0.7872, 0.7526], ["O", 0.5314, 0.7445, 0.6964], ["O", 0.6761, 0.8768, 0.43], ["O", 0.0907, 0.1578, 0.6407], ["O", 0.0766, 0.5601, 0.2985], ["O", 0.5676, 0.4254, 0.3469], ["Ga", 0.6129, 0.0496, 0.7546], ["Ga", 0.4785, 0.265, 0.3791], ["Ga", 0.2888, 0.1276, 0.4812], ["Ga", 0.9521, 0.8105, 0.6792], ["O", 0.4627, 0.1837, 0.5096], ["Ga", 0.0976, 0.4328, 0.3306], ["O", 0.2161, 0.8713, 0.2975], ["Ga", 0.42, 0.6474, 0.3328], ["Ga", 0.4782, 0.4969, 0.6545], ["O", 0.3896, 0.6756, 0.3996], ["O", 0.305, 0.64, 0.7659], ["O", 0.492, 0.6308, 0.604], ["O", 0.5591, 0.5749, 0.4428], ["Hf", 0.0827, 0.8827, 0.8384], ["O", 0.1354, 0.959, 0.3859], ["Ga", 0.1439, 0.3168, 0.5227], ["O", 0.4709, 0.9906, 0.5954], ["O", 0.7748, 0.9993, 0.2892], ["O", 0.3568, 0.9226, 0.3883], ["O", 0.8179, 0.8336, 0.653], ["O", 0.5146, 0.4357, 0.7157], ["Hf", 0.476, 0.8728, 0.4304], ["O", 0.7902, 0.0106, 0.5227], ["Ga", 0.0404, 0.5965, 0.5339], ["Ga", 0.3663, 0.6075, 0.5513], ["O", 0.1825, 0.0684, 0.8221], ["O", 0.0278, 0.2206, 0.4695], ["H", 0.5731, 0.423, 0.2636], ["H", 0.2973, 0.4373, 0.284], ["H", 0.952, 0.8097, 0.2838], ["H", 0.9213, 0.2865, 0.236], ["H", 0.9361, 0.6189, 0.8762], ["H", 0.5836, 0.6157, 0.9113], ["H", 0.5063, 0.2804, 0.8231], ["H", 0.2309, 0.929, 0.925]]}, "definitions": "The barrier for holes is the channel's valence edge less the insulator's, and that for electrons is the insulator's conduction edge less the channel's. By our own rule, the glass's valence edge passes over one filled level for every 20 anions, which in oxides usually puts it 0.2 to 0.7 eV under the highest, and with nitrogen can put it further. Its conduction edge passes over up to as many empty levels that are spread over fewer than ten atoms.", "run_times": ["r²SCAN and HSE06 on the channel in our DFT code, 2 runs (3 to 12 atoms): 24 to 45 s each on 16 vCPUs (AMD EPYC, Intel Xeon).", "melt, quench and vibrations of the glass with PET-MAD, 6 runs (117 atoms): 2,492 to 3,789 s each on 4 vCPUs (AMD EPYC).", "r²SCAN relaxation of the glass in our DFT code, 6 runs (117 atoms): 137 to 521 s each on 16 vCPUs (AMD EPYC, Intel Xeon).", "levels of the glass in our DFT code, once with HSE06 and twice with dielectric-dependent PBE0, 6 runs (117 atoms): 489 to 868 s each on 16 vCPUs (AMD EPYC).", "melt and quench of the film with PET-MAD, 16 runs (155 atoms): 986 to 3,348 s each on 4 vCPUs (AMD EPYC, Intel Xeon).", "relaxation of the sheet on the film with PET-MAD and D3, 16 runs (191 atoms): 462 to 905 s each on 4 vCPUs (AMD EPYC, Intel Xeon).", "r²SCAN+rVV10 relaxation of the stack in our DFT code, 16 runs (191 atoms): 114 to 314 s each on 16 vCPUs (AMD EPYC, Intel Xeon)."]}